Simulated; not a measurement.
{"material": "amorphous Al₇₁Nb₂₉ oxide", "nominal_atomic_percent": {"Al": 25.45, "Nb": 10.39, "O": 64.16}, "how_its_cells_were_made": "The learned potential PET-MAD-S 1.6 cooled 6 melts of about 100 atoms (starting temperature 3200 to 3800 K) at 70 to 85 K/ps, with its pressure corrected to DFT's, to 45% of their starting temperature, and then to 300 K in a few ps. VASP, in r²SCAN+rVV10 without spin, then relaxed each glass's atoms and volume at 0 K. Springs kept the hot anions from pairing. So fast a quench leaves more disorder than a real glass has, and the composition may really crystallise or unmix.", "cells": 6, "density": {"method": "The volume that VASP's r²SCAN+rVV10 gave after the learned potential's quench.", "known_error": "It was 4% from the measured density (root mean square) in 45 oxide glasses and dense films.", "g_per_cm3": 3.84}, "thermal_conductivity": {"method": "Calculated by the harmonic theory of Allen and Feldman, in r²SCAN+rVV10 without spin, by our plane-wave PAW DFT code. That relaxed each cell's atoms again at its volume, to 0.003 eV/Å, and found its force constants by perturbation theory, at 500 eV and Γ. They were interpolated to 4×4×4 wavevectors, with the long-ranged forces of the Born charges. A mode's diffusivity sums its couplings to the others by the heat flux, and we gave that sum's delta function a Gaussian's standard deviation of 1.4 meV, which is four spacings of the lower half of the modes. The modes have Bose–Einstein statistics, and the structure is frozen at every temperature. Anharmonicity, the long free paths of sound waves, any electrons' heat and a film's interfaces are left out.", "known_error": "It usually reads low, and it failed its check on films. For about 55 bulk oxide glasses at room temperature, it gave a median 0.8 of the measured value, and 0.65 to 1.1 for eight in ten. About a quarter of those were measured as diffusivities, which we multiplied by our own heat capacities. For 19 oxide and nitride films the median was 0.8 too, but that range was 0.5 to 1.6, and it predicted the changes between one laboratory's films no better than assuming none. In–Zn and In–Ga–Zn oxides read 0.45 to 0.75, and no oxide of Hf or Zr could be checked. Other temperatures are nearly unchecked, and the cold values can be much lower still, as Si₃N₄'s was at 100 K.", "numerical_tests": "In tests on three to fourteen oxide cells each, other k-points, a higher cutoff or HSE06 moved the value at 300 K by under 2%. Twice the atoms moved Al₂O₃'s by 2%, and SiO₂'s by −1 ± 8%. VASP's force constants, with our own sum, agreed within 3% in two cells.", "at_300_k_w_per_m_k": 1.11, "its_standard_error_over_the_cells": 0.03, "by_cell_at_300_k_w_per_m_k": {"1": 1.06, "2": 1.15, "3": 1.23, "4": 1.14, "5": 1.07, "6": 1.04}, "thermal_diffusivity_at_300_k_mm2_per_s": 0.463, "by_temperature_w_per_m_k": {"100 K": 0.457, "150 K": 0.696, "200 K": 0.878, "250 K": 1.01, "300 K": 1.11, "400 K": 1.24, "500 K": 1.32, "600 K": 1.37}}, "minimum_thermal_conductivity": {"method": "Cahill and Pohl's formula, for comparison, with the speeds of sound from Voigt's averages of VASP's r²SCAN+rVV10 elastic constants. For those a learned potential proposed how the ions follow a strain.", "known_error": "For about 75 oxides and nitrides, the value at 300 K was a median 1.0 times the measured one, and 0.7 to 1.6 for eight in ten. Such cells' Young's moduli average about a fifth under the measured ones, so the speeds are probably a tenth low.", "longitudinal_and_transverse_speeds_km_per_s": [6.85, 3.78], "at_300_k_w_per_m_k": 1.3, "at_high_temperature_w_per_m_k": 1.6}, "thermodynamics": {"method": "Our harmonic sums over the same r²SCAN+rVV10 modes of our DFT code, at constant volume.", "known_error": "They weren't checked against measurements. They leave out anharmonicity, expansion, the glass transition and the configurational entropy.", "heat_capacity_j_per_g_k": {"100 K": 0.2, "150 K": 0.339, "200 K": 0.457, "250 K": 0.553, "300 K": 0.627, "400 K": 0.728, "500 K": 0.788, "600 K": 0.826}, "vibrational_entropy_at_300_k_j_per_k_and_mole_of_atoms": 14.8, "zero_point_energy_mev_per_atom": 84.8}, "vibrations": {"method": "Our sums over the same harmonic r²SCAN+rVV10 modes and Allen–Feldman diffusivities of our DFT code, with the cells pooled. A participation ratio is 1 where all atoms share a mode's energy equally.", "known_error": "They weren't checked against measurements. In four cells of various glasses, VASP's wavenumbers agreed within about 5 cm⁻¹ (root mean square). So small a cell describes the lowest band poorly, and overstates a localised mode's participation ratio.", "columns": ["per cent of the modes", "their mean diffusivity in mm²/s", "per cent of the conductivity at 300 K", "their mean participation ratio at Γ", "per cent of the infrared intensity at Γ, by the Born charges of every cell"], "by_wavenumber_per_cm": {"0 to 100": [3.8, 0.942, 11.3, 0.25, 0.6], "100 to 200": [12.5, 0.579, 22.1, 0.38, 2.8], "200 to 300": [15.6, 0.505, 22.5, 0.47, 7.2], "300 to 400": [14.4, 0.45, 16.6, 0.47, 12.4], "400 to 500": [12.8, 0.388, 11.0, 0.43, 13.6], "500 to 600": [12.0, 0.329, 7.3, 0.38, 18.1], "600 to 700": [10.0, 0.284, 4.3, 0.33, 18.8], "700 to 800": [7.9, 0.253, 2.4, 0.25, 14.1], "800 to 900": [6.9, 0.269, 1.7, 0.22, 8.4], "900 to 1000": [3.7, 0.229, 0.6, 0.13, 3.5], "1000 to 1100": [0.4, 0.122, 0.0, 0.07, 0.4]}}, "dielectric_response": {"method": "Perturbation theory in r²SCAN+rVV10 by our DFT code, on a shifted 2×2×2 mesh, with the ions' part from the harmonic modes at Γ. One soft mode can dominate that part in a cell, so these are medians over every cell.", "known_error": "These weren't themselves checked against measurements. In 356 oxide cells both constants were a median 2% above those of a method in VASP, whose static constant erred by about 25% against measured oxides. That one was 1.6 to 1.8 times too high for five of nine films with much La or Zr, and only 0.4 to 0.6 of the four highest measured constants, those of Nb₂O₅, SrTa₂O₆, LaLuO₃ and a bismuth borate.", "electronic_dielectric_constant": 3.55, "static_dielectric_constant": 12.9, "mean_born_charges_e": {"Al": 3.0, "Nb": 5.26, "O": -2.05}}, "run_times": ["r²SCAN+rVV10 relaxation, perturbation theory with a field and Allen–Feldman sums in our DFT code, 6 runs (100 to 101 atoms): 325 to 448 s each on 16 vCPUs (AMD EPYC)."]}